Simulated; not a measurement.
{"formula": "InAl2N3", "space_group": "Cmc2_1", "property": "infrared spectrum", "method": {"name": "r²SCAN, from the harmonic vibrations at Γ and the Born charges", "program": "dft", "known_error": "In our tests of r²SCAN on 200 measured infrared and Raman lines of 41 crystals, half of the frequencies were within 1.6% and nine in ten within 7%, soft ones worst, but no intensity was compared with a measurement."}, "notes": ["By symmetry, the optical modes are 8A2, seen in Raman spectra alone; and 9A1 + 7B1 + 9B2, seen in both Raman and infrared spectra.", "The lines are at their harmonic, transverse frequencies. Stability away from Γ wasn't calculated. Only some are described one by one, mostly the strongest. Intensities are areas, averaged over directions and for a mole of the formula as it's written. A relative one has the largest as 100, and is null where symmetry forbids the line. Brackets give the direction of the field that is absorbed. Only the main shares of the kinetic energy are given. A line with no motion named may still stretch bonds.", "The remaining notes are on the crystal's structure and ground state.", "The gap in r²SCAN is typically 20 to 30% too narrow, by our tests."], "caution": "Some of these results are doubtful; see the notes after them.", "values": {"infrared_active_lines": 25, "strongest_line_cm-1": 659, "its_intensity_km_per_mol": 970, "total_intensity_km_per_mol": 6148, "highest_polar_longitudinal_frequency_cm-1": 845, "lines": [{"frequency_cm-1": 132, "symmetry": "A2", "relative_intensity": null, "raman_active": true, "kinetic_energy": "In 87%"}, {"frequency_cm-1": 495, "symmetry": "A1 (∥ c)", "relative_intensity": 69, "raman_active": true, "kinetic_energy": "N 83%"}, {"frequency_cm-1": 556, "symmetry": "A1 (∥ c)", "relative_intensity": 33, "raman_active": true, "kinetic_energy": "N 86%"}, {"frequency_cm-1": 581, "symmetry": "B1 (∥ a)", "relative_intensity": 94, "raman_active": true, "kinetic_energy": "N 83%, Al 16%"}, {"frequency_cm-1": 600, "symmetry": "B2 (∥ b)", "relative_intensity": 64, "raman_active": true, "kinetic_energy": "N 70%, Al 30%"}, {"frequency_cm-1": 659, "symmetry": "A1 (∥ c)", "relative_intensity": 100, "raman_active": true, "kinetic_energy": "N 74%, Al 26%", "motion": "stretches Al–N"}, {"frequency_cm-1": 669, "symmetry": "B1 (∥ a)", "relative_intensity": 59, "raman_active": true, "kinetic_energy": "N 77%, Al 23%", "motion": "stretches Al–N"}, {"frequency_cm-1": 693, "symmetry": "B2 (∥ b)", "relative_intensity": 81, "raman_active": true, "kinetic_energy": "N 73%, Al 27%", "motion": "stretches Al–N"}, {"frequency_cm-1": 723, "symmetry": "B1 (∥ a)", "relative_intensity": 41, "raman_active": true, "kinetic_energy": "N 85%", "motion": "stretches Al–N"}, {"frequency_cm-1": 724, "symmetry": "A2", "relative_intensity": null, "raman_active": true, "kinetic_energy": "N 91%", "motion": "stretches Al–N"}], "all_absorbing_lines_cm-1": [140, 163, 200, 230, 268, 315, 365, 403, 440, 466, 483, 495, 527, 556, 581, 582, 600, 602, 659, 669, 693, 706, 714, 723, 723], "their_relative_intensities": [0, 0, 7, 4, 6, 0, 0, 1, 2, 0, 4, 69, 13, 33, 94, 33, 64, 11, 100, 59, 81, 2, 3, 41, 5]}, "structure": {"cell": {"a": 9.76, "b": 5.612, "c": 5.199}, "sites": [["In", "4a", 0, 0.178, 0], ["Al", "8b", 0.1717, 0.3368, 0.4945], ["N", "4a", 0, 0.2014, 0.5799], ["N", "8b", 0.185, 0.3514, 0.13]], "relaxed_in": "r²SCAN", "starting_structure": "a calculated one from the Materials Project"}, "ground_state": {"method": "r²SCAN", "program": "dft", "energy_above_hull_meV_per_atom": 7, "magnetic_order": "none"}, "notes_on_the_results": {"notes": ["The second strongest line, at 581 cm⁻¹, is 94% as strong as the strongest, so a small error could make them change places.", "The Born charges, as means over directions and each element's atoms, are 2.91 for In, 2.56 for Al and −2.68 for N."]}, "run_times": {"this_property": ["r²SCAN DFPT Γ-point phonons, permittivity and Born charges with their ground state (12 atoms, 120 k-points, 288-point k-mesh for the field's response in a reduced basis): 2.2 min on 16 vCPUs (AMD EPYC)."]}}